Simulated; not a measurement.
{"formula": "Sr2CoCuP2", "space_group": "P-6m2", "property": "band gap", "method": {"name": "HSE06, without phonons or spin–orbit coupling", "program": "dft", "known_error": "In our tests on 44 magnetic insulators of 3d metals, HSE06 missed the measured gap, mostly an edge of absorption, by 0.7 eV on average, and was usually too wide."}, "notes": ["Whether the gap is direct is judged in the zone of the magnetic cell, which is 4 times as large as the crystal's primitive cell and folds its bands.", "HSE06 can open a false gap in a magnetic chalcogenide, pnictide or intermetallic compound of V, Cr, Fe, Co or Ni that is really a metal, or make a real gap far too wide: in one of our tests three times the measured one.", "The remaining notes are on the crystal's structure and ground state.", "r²SCAN puts the magnetic metals Cr, Fe and Co too low in energy beside many of their compounds, so one that has been made can seem unstable, most of all where that element is among its competing phases.", "r²SCAN can give a metal moments that are too large, or that the real one lacks, and can choose the wrong order."], "caution": "The crystal's structure or ground state is in some doubt; see the notes after the results.", "structure": {"cell": {"a": 4.074, "c": 8.673}, "sites": [["Sr", "2g", 0, 0, 0.2527], ["Co", "1c", "1/3", "2/3", 0], ["Cu", "1f", "2/3", "1/3", 0.5], ["P", "1d", "1/3", "2/3", 0.5], ["P", "1e", "2/3", "1/3", 0]], "relaxed_in": "r²SCAN", "starting_structure": "a calculated one from the Open Quantum Materials Database"}, "values": {"band_gap_eV": 0.08, "gap_type": "indirect, but nearly direct", "least_direct_gap_eV": 0.11}, "ground_state": {"method": "r²SCAN", "program": "dft", "energy_above_hull_meV_per_atom": 84, "band_gap_eV": 0.0, "magnetic_order": "antiferromagnetic"}, "notes_on_the_results": {"notes": ["The remaining notes are on the crystal's structure and ground state.", "In its magnetic order, a distortion strains the crystal by up to 0.2% and shifts atoms by up to 0.07 Å, which is averaged out in the structure that is given.", "The ground state's bands, in r²SCAN, touch or overlap only slightly, and that functional can close a real gap."]}, "run_times": {"this_property": ["HSE06 single point with band energies, 3 runs (24 atoms, 36 k-points, bands at 4 k-points, spin-polarised): 1.9 to 2.1 min each on 32 vCPUs (AMD EPYC), summing to 6.0 min.", "HSE06 single point (24 atoms, 36 k-points, spin-polarised): 1.7 min on 32 vCPUs (AMD EPYC).", "Together these used 4.2 vCPU-hours."]}}